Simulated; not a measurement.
{"formula": "CuGaSe2", "space_group": "I-42d", "property": "point defect", "of": {"defect": "interstitial Ga"}, "method": {"name": "r²SCAN supercell at one k-point, searched from several starting structures in PBEsol, corrected for its size, and set against HSE06's band edges", "program": "VASP 6.6.1, with our DFT code for the band edges and the permittivity, and pydefect 0.10.1 for the correction", "known_error": "This sort of defect wasn't checked systematically, but donors' levels deeper than 0.1 eV were 0.4 eV from measured ones on average, and anion vacancies' 0.6 eV; formation energies were 0.5 eV off for Schottky and Frenkel pairs, nearly all in halides, and a like calculation of neutral oxygen vacancies was 0.8 eV off."}, "notes": ["Charges from +3 to −3 were calculated, in a supercell of 48 atoms whose images lie 10.5 Å apart. There, at one mean-value k-point, away from Γ, VASP relaxed 24 defect structures with PBEsol, and then, with r²SCAN, the best at each charge that the defect held. A relaxation stops, often at its first step in the second functional, once it is predicted to gain under 4 meV more in the first or 8 meV in the second, and that gain is counted. One that runs out of steps may have up to 50 meV left. The size correction (after Kumagai and Oba) uses a static permittivity of 11.7 to 12.5 by axis.", "The remaining notes are on the crystal's structure and ground state.", "r²SCAN puts Cu's and Ag's filled d levels too high, so such a compound's gap is typically 0.6 to 1.1 eV too narrow, and can close."], "caution": "Some of these results are doubtful; see the notes after them.", "structure": {"cell": {"a": 5.608, "c": 11.099}, "sites": [["Cu", "4a", 0, 0, 0], ["Ga", "4b", 0, 0, 0.5], ["Se", "8d", 0.2464, 0.25, 0.125]], "relaxed_in": "r²SCAN", "starting_structure": "a measured one from the Crystallography Open Database"}, "values": {"host_band_gap_eV": 1.35, "stable_charges": [2, 1, 0], "transition_levels": [{"charges": "+2/+1", "above_valence_band_eV": 0.18, "below_conduction_band_eV": 1.17}, {"charges": "+1/0", "above_valence_band_eV": 1.34, "below_conduction_band_eV": 0.01, "kind": "shallow donor"}], "formation_energy_with_fermi_level_at_valence_band_top_eV": {"+3": 1.96, "+2": 1.8, "+1": 1.98, "0": 3.32, "-1": 4.76}, "formation_energy_with_fermi_level_in_mid_gap_eV": 2.65, "growth_for_these_energies": {"favours_the_defect": "most", "chemical_potentials_from_elements_at_0_K_eV": {"Ga": -0.47}, "in_equilibrium_with": ["elemental Cu", "solid GaSe from the Materials Project"]}, "opposite_growth": {"chemical_potentials_from_elements_at_0_K_eV": {"Ga": -1.82}, "in_equilibrium_with": ["elemental Se", "solid Cu₂GaSe₃ from OQMD"], "adds_to_formation_energy_eV": 1.35}, "unpaired_electrons": {"+2": 1, "+1": 0}, "capture_of_a_carrier": {"charge_before": 2, "captures": "electron", "zero_phonon_line_eV": 1.17, "relaxation_energy_eV": 0.14, "mean_phonon_energy_meV": 18, "huang_rhys_factor": 8.0, "classical_barrier_to_nonradiative_capture_eV": 1.86, "emission_peak_if_radiative_eV": 1.03, "emission_width_at_300_K_eV": 0.21}}, "ground_state": {"method": "r²SCAN", "program": "our DFT code", "energy_above_hull_meV_per_atom": 0, "magnetic_order": "none"}, "notes_on_the_results": {"notes": ["Aligned by the mean electrostatic potential, HSE06's valence-band top lies 0.58 eV below r²SCAN's, and its conduction-band bottom 0.21 eV above r²SCAN's, whose gap is 0.56 eV with the supercell's settings. Unless it is said below, a deep level stays put while those edges move, so its depth changes by that edge's shift.", "With r²SCAN, VASP also ran the states that are stable or nearly so in a larger supercell, of 128 atoms whose images lie 15.8 Å apart, but at a charge of +3, a carrier that was held in the first cell didn't stay localised there. So they all keep the first cell's energies, of which that state's is less sure than usual.", "The level (+1/0) is shallow: no deeper state of its electron was found by a search that began in PBEsol, and a hydrogen-like model with a calculated band mass of 0.1 free-electron masses binds it by roughly 0.01 eV. No negative state was found to be stable in the gap (though the crossing (+1/−1) lies only 0.04 eV inside the conduction band).", "At a charge of +2, with one unpaired electron, it has 2 Cu at 2.38 Å, 5 Se at 2.71 to 2.89 Å and 2 Ga at 2.72 Å. At a charge of +1, it has 2 Cu at 2.41 Å, 2 Ga at 2.64 Å and 5 Se at 2.67 to 2.94 Å.", "At a charge of −1 it or the atoms near it can rearrange, but the best such structure that was found misses being stable by 0.10 eV where it comes nearest: it has 2 Se at 2.57 to 2.61 Å, 2 Cu at 2.66 to 2.77 Å and 2 Ga at 2.71 to 2.74 Å, and one Ga atom has moved 1.6 Å off its site.", "From its element at 0 K, whatever else that would form, it costs 0.47 eV less.", "At a charge of +2 the defect can capture an electron from the conduction-band bottom, which frees 1.17 eV. The atoms then move, by 2.6 amu^½ Å in mass-weighted distance, and give 0.14 eV to phonons, so the emission peaks at 1.03 eV. Of that relaxation, 0.04 eV is the correction for the cell's size, mostly for the ions' polarisation beyond it. The motion and its forces are only those within the cell. By the forces that set off that motion, the phonons' mean energy is 18 meV, and so the Huang–Rhys factor is 8.0. That makes the band 0.12 eV wide at half its height in the cold, and 0.21 eV at 300 K. The two states' parabolas cross 1.9 eV up, which is the classical barrier to capture without light. Any error in HSE06's gap passes into these energies. Stiff modes rule the phonons' mean energy, so the Huang–Rhys factor is a lower bound. In our tests in GaN, this method's emission peaks were 0.15 to 0.9 eV too low.", "At a charge of −3 at least one starting structure didn't settle, or rearranged the whole cell, and is left out. That near the valence-band top, and at so high a charge, (+2/+1) may not lie in the gap at all, given the error of the correction for the cell's size.", "With the Fermi level at the valence-band top, the formation energy is 6.60 eV at a charge of −2 and 8.52 eV at −3. By these runs those charges are never stable, and in a larger cell the defect may not keep them.", "At a charge of +3, where it isn't stable, the last carriers may be the band's own, which only so small a cell holds near the defect. The size correction reaches 1.7 eV, so the energy at a charge of +3 is less sure. The level (+2/+1) lies inside r²SCAN's own valence band, and would leave the gap if it moved with that edge to HSE06's. Each charge's spin was chosen in PBEsol, at a k-point that splits degenerate levels, so a higher one may be the true one. Only its likeliest places were calculated, so a lower one may have been missed. Only the nearest neighbours are listed, so longer bonds may be left out."]}, "run_times": {"this_property": ["Our DFT code, r²SCAN single point (8 atoms, 75 k-points): 12 s on 4 vCPUs (Intel Xeon).", "Our DFT code, HSE06 single point with band energies (8 atoms, 5×5×5 k-mesh, bands at 1 k-point): 2.5 min on 16 vCPUs (Intel Xeon).", "Our DFT code, r²SCAN single point with band energies (8 atoms, 5×5×5 k-mesh, bands at 4 k-points): 17 s on 4 vCPUs (Intel Xeon).", "Our DFT code, r²SCAN DFPT Γ-point phonons, permittivity and Born charges with their ground state (8 atoms, 245 k-points, 245-point k-mesh for the density and further k-points of its own for the field's response): 2.4 min on 16 vCPUs (Intel Xeon).", "pydefect, finite-size charge corrections, 36 runs: 2 to 3 s each on 4 vCPUs (AMD EPYC), summing to 85 s.", "Its runs, timed or not, include those on the perfect crystal, and any on an element, but not those behind its hull of competing phases."]}}